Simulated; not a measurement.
{"formula": "Bi3ZrNbO9", "space_group": "P2_1", "property": "refractive index and optical absorption", "method": {"name": "r²SCAN with spin–orbit coupling, by independent particles, with the shift that would give HSE06's gap without the coupling, and without excitons, local fields or phonons", "program": "dft", "known_error": "In our tests it missed 15 measured gaps of compounds of Tl, Pb or Bi by 0.4 eV on average, mostly too low, and eight refractive indices were 4% too high."}, "notes": ["Each transition is smeared by 0.1 eV, which limits how well an onset is placed.", "The onsets share the error of HSE06's gap. In our tests on 35 oxides of early transition metals to which it gave over 4 eV, HSE06's gap was always wider than the measured one, mostly an edge of absorption, by 1.0 eV on average.", "The remaining notes are on the crystal's structure and ground state.", "With spin–orbit coupling a gap in r²SCAN is usually too narrow, so it needn't be nearer the real one than the gap without."], "values": {"refractive_index_at_long_wavelengths": 2.33, "electronic_permittivity": 5.44, "refractive_index_at_589_nm": 2.42, "refractive_index_at_589_nm_by_polarisation": {"nearly perpendicular to the ab plane": 2.39, "along b": 2.42, "at 3° from a": 2.45}, "birefringence_at_long_wavelengths": 0.052, "birefringence_at_589_nm": 0.06, "abbe_number": 20, "onset_of_direct_absorption_at_1_per_μm_eV": 3.94, "onset_above_band_gap_eV": 0.3, "onset_of_direct_absorption_at_10_per_μm_eV": 4.41, "direct_absorption_at_589_nm_per_μm": 0, "efficiency_of_an_ideal_solar_cell_0.5_μm_thick_by_direct_absorption_percent": 0.1}, "structure": {"cell": {"a": 5.5, "b": 5.569, "c": 13.308, "beta": 101.78}, "sites": [["Bi", "2a", 0.0132, 0, 0.095], ["Bi", "2a", 0.2584, 0.0152, 0.4969], ["Bi", "2a", 0.4248, 0.9689, 0.9002], ["Zr", "2a", 0.3341, 0.5731, 0.6727], ["Nb", "2a", 0.161, 0.5743, 0.3253], ["O", "2a", 0.0227, 0.5733, 0.1883], ["O", "2a", 0.0187, 0.8117, 0.6253], ["O", "2a", 0.0905, 0.2978, 0.6253], ["O", "2a", 0.2269, 0.7754, 0.9984], ["O", "2a", 0.2618, 0.2717, 1.0003], ["O", "2a", 0.3358, 0.6021, 0.8212], ["O", "2a", 0.338, 0.618, 0.5023], ["O", "2a", 0.3464, 0.89, 0.332], ["O", "2a", 0.467, 0.4039, 0.3306]], "relaxed_in": "r²SCAN", "starting_structure": "a guess, made by putting other elements into another crystal's structure, and relaxing or resizing it with learned potentials"}, "ground_state": {"method": "r²SCAN", "program": "dft", "energy_above_hull_meV_per_atom": 5, "magnetic_order": "none"}, "notes_on_the_results": {"notes": ["Every transition is moved up by 0.79 eV, which without the coupling would make the least direct gap 4.26 eV, as in HSE06. The coupling narrows r²SCAN's least direct gap by 0.47 eV, to 3.00 eV, which the shift makes 3.79 eV. It narrows r²SCAN's band gap by 0.46 eV, and the same change turns the 4.09 eV in HSE06 into 3.64 eV.", "Some polarisation reaches 1 per μm at 3.80 eV, and at 4.08 eV all of them do, a spread of 0.28 eV. The first polarisation lies along c and the last nearly perpendicular to the bc plane, 88° apart.", "Up to 11 eV, the mean ε₂, smoothed, has a peak of 8.2 at 5.7 eV.", "Without the coupling, by the same functional and shift, absorption would reach 1 per μm at 4.30 eV, which is 0.21 eV above its band gap of 4.09 eV; the spread between polarisations would be 0.14 eV; the index at 589 nm would be 2.37; the Abbe number would be 24.0; a film's efficiency would be 0.0%.", "The remaining notes are on the crystal's structure and ground state.", "Without spin–orbit coupling, a wide gap in r²SCAN of an oxide of Bi is typically within about 10% of the measured edge of absorption."]}, "run_times": {"this_property": ["r²SCAN single point (28 atoms, 30 k-points): 37 s on 4 vCPUs (AMD EPYC).", "HSE06 single point with band energies (28 atoms, 18 k-points, bands at 8 k-points): 81 s on 16 vCPUs (AMD EPYC).", "r²SCAN+SOC single point with band energies (28 atoms, 30 k-points, with a search for the band edges over many further k-points): 52 s on 16 vCPUs (AMD EPYC).", "r²SCAN+SOC single point with independent-particle optics (28 atoms, 60 k-points, 480-point k-mesh for the optics, 210 empty bands): 52 min on 32 vCPUs (AMD EPYC).", "r²SCAN single point with independent-particle optics (28 atoms, 60 k-points, 480-point k-mesh for the optics, 105 empty bands): 6.2 min on 16 vCPUs (AMD EPYC).", "r²SCAN single point with independent-particle optics (28 atoms, 40 k-points, 105 empty bands): 19 min on 4 vCPUs (AMD EPYC).", "Together these used 31 vCPU-hours."]}}